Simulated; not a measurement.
{"series": "Capture at the levels of Be_Ga–v_N in wurtzite GaN", "what_changes": "the charge", "about": "These values are gathered from the members' own records, and the series may have further members that aren't given here. A pair of members is compared in the methods that have both. The methods disagree on it if two put it in opposite orders, each by more than any stated margin, and it's otherwise too close to tell if one is within that margin. Signs are counted likewise. A percentage is null where the mean size is within the margin. Agreement between methods doesn't show that they're right.", "quantities": [{"quantity": "the level above the valence band, in eV", "methods_and_checks": ["DFT, in supercells of 120 to 224 sites, with the screened hybrid HSE06, r²SCAN with 1/ε∞ of exact exchange (DD-r²SCAN), the middle-range hybrid HISS and plain r²SCAN. Each has its own band edges and its own curves, along the line between the two charges' minima. A small v is a vacancy. HSE06's levels passed their lab check, missing 55 measured ones, mostly in Si, Ge and GaN, by 0.13 eV on average (10% of the gap), while HISS's and r²SCAN's failed it. HSE06's differences within a host missed by 0.14 eV, nearly their own mean size, its only three in oxides were about 0.4 eV too shallow, and no gate oxide or silicon nitride was checked."], "members": [{"member": "(+2/+1)", "note": "+1 is never the stable charge.", "HSE06": 1.14, "DD-r²SCAN": 1.34, "HISS": 1.59, "r²SCAN": 0.52}, {"member": "(+1/0)", "note": "+1 is never the stable charge.", "HSE06": 0.9, "DD-r²SCAN": 1.18, "HISS": 1.37, "r²SCAN": 0.36}], "agreement": {"margin": 0.03, "all methods": {"on_each_member's_sign": {"disagree": 0}, "on_each_pair's_order": {"disagree": 0}}, "DD-r²SCAN against HSE06": {"on_each_member's_sign": {"disagree": 0}, "on_each_pair's_order": {"disagree": 0}, "mean_difference": 0.24, "mean_absolute_difference_as_percent_of_the_mean_size": 23.5, "mean_absolute_difference_in_changes_between_members_as_percent_of_their_mean_size": 33.3}, "HISS against HSE06": {"on_each_member's_sign": {"disagree": 0}, "on_each_pair's_order": {"disagree": 0}, "mean_difference": 0.46, "mean_absolute_difference_as_percent_of_the_mean_size": 45.1, "mean_absolute_difference_in_changes_between_members_as_percent_of_their_mean_size": 8.3}, "r²SCAN against HSE06": {"on_each_member's_sign": {"disagree": 0}, "on_each_pair's_order": {"disagree": 0}, "mean_difference": -0.58, "mean_absolute_difference_as_percent_of_the_mean_size": 56.9, "mean_absolute_difference_in_changes_between_members_as_percent_of_their_mean_size": 33.3}}}, {"quantity": "the mean of the two charges' relaxation energies, in eV", "methods_and_checks": ["DFT, in supercells of 120 to 224 sites, with the screened hybrid HSE06, r²SCAN with 1/ε∞ of exact exchange (DD-r²SCAN), the middle-range hybrid HISS and plain r²SCAN. Each has its own band edges and its own curves, along the line between the two charges' minima. A small v is a vacancy. These missed their lab check: 20 in HSE06, mostly in GaN, were too large by 0.17 eV on average (53% of their mean), as an offset and not a factor, though changes within a host were good to 28%."], "members": [{"member": "(+2/+1)", "note": "+1 is never the stable charge.", "DD-r²SCAN": 1.01, "HISS": 1.07, "r²SCAN": 0.91}, {"member": "(+1/0)", "note": "+1 is never the stable charge. r²SCAN's rests on an extended curve.", "HSE06": 0.93, "DD-r²SCAN": 0.96, "HISS": 1.05, "r²SCAN": 0.83}]}, {"quantity": "the classical barrier to capturing an electron, in eV, where the level is in the gap and the curves give one under 2.5", "methods_and_checks": ["DFT, in supercells of 120 to 224 sites, with the screened hybrid HSE06, r²SCAN with 1/ε∞ of exact exchange (DD-r²SCAN), the middle-range hybrid HISS and plain r²SCAN. Each has its own band edges and its own curves, along the line between the two charges' minima. A small v is a vacancy. These missed their lab check: half of 16 in HSE06 were 0.12 to 2.3 eV where the measured activation energy is under 0.09, so a high one doesn't show that the real capture is slow."], "members": [{"member": "(+2/+1)", "note": "+1 is never the stable charge. HSE06's, DD-r²SCAN's, HISS's and r²SCAN's rest on an extended curve."}, {"member": "(+1/0)", "note": "+1 is never the stable charge."}]}, {"quantity": "the classical barrier to capturing a hole, in eV, where the level is in the gap and the curves give one under 2.5", "methods_and_checks": ["DFT, in supercells of 120 to 224 sites, with the screened hybrid HSE06, r²SCAN with 1/ε∞ of exact exchange (DD-r²SCAN), the middle-range hybrid HISS and plain r²SCAN. Each has its own band edges and its own curves, along the line between the two charges' minima. A small v is a vacancy. These missed their lab check: half of 16 in HSE06 were 0.12 to 2.3 eV where the measured activation energy is under 0.09, so a high one doesn't show that the real capture is slow."], "members": [{"member": "(+2/+1)", "note": "+1 is never the stable charge.", "HSE06": 0.01, "DD-r²SCAN": 0.04, "HISS": 0.08, "r²SCAN": 0.04}, {"member": "(+1/0)", "note": "+1 is never the stable charge. DD-r²SCAN's and HISS's rest on an extended curve.", "HSE06": 0.0, "DD-r²SCAN": 0.02, "HISS": 0.04, "r²SCAN": 0.06}], "agreement": {"margin": 0.03, "all methods": {"on_each_member's_sign": {"agree": 0, "disagree": 0}, "on_each_pair's_order": {"agree": 0, "disagree": 0}}, "DD-r²SCAN against HSE06": {"on_each_member's_sign": {"agree": 0, "disagree": 0}, "on_each_pair's_order": {"agree": 0, "disagree": 0}, "mean_difference": 0.025, "mean_absolute_difference_as_percent_of_the_mean_size": null, "mean_absolute_difference_in_changes_between_members_as_percent_of_their_mean_size": null}, "HISS against HSE06": {"on_each_member's_sign": {"agree": 0, "disagree": 0}, "on_each_pair's_order": {"agree": 0, "disagree": 0}, "mean_difference": 0.055, "mean_absolute_difference_as_percent_of_the_mean_size": null, "mean_absolute_difference_in_changes_between_members_as_percent_of_their_mean_size": null}, "r²SCAN against HSE06": {"on_each_member's_sign": {"agree": 0, "disagree": 0}, "on_each_pair's_order": {"agree": 0, "disagree": 0}, "mean_difference": 0.045, "mean_absolute_difference_as_percent_of_the_mean_size": null, "mean_absolute_difference_in_changes_between_members_as_percent_of_their_mean_size": null}}}]}